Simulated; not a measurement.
{"formula": "HfRh", "space_group": "Pm-3m", "property": "dilute substitutional solute", "of": {"solute": "Mn"}, "method": {"name": "r²SCAN supercell, relaxed in a fixed cell and corrected for its strain", "program": "dft", "known_error": "In pure non-magnetic metals, plain r²SCAN missed 22 measured heats of solution by 0.13 eV on average and up to 0.5, 32 changes of volume by 0.6 Å³ and up to 3.8, with transition metals' the worst, and 18 bindings with a vacancy by 0.07 eV and up to 0.2, and all three heats at saturation were 0.3 to 0.7 eV too high; no compound was checked."}, "notes": ["One atom of Mn took the place of one of Hf or Rh in a supercell of 54 atoms that repeats every 9.8 Å, and the atoms were relaxed in the fixed cell. Each of two unlike sites was calculated.", "The values leave out spin–orbit coupling.", "The remaining notes are on the crystal's structure and ground state.", "A real form can lie above another if it is made at high pressure or temperature. DFT can also misrank two forms, as r²SCAN puts rutile above anatase, and hcp Co above bcc."], "structure": {"cell": {"a": 3.254}, "sites": [["Hf", "1a", 0, 0, 0], ["Rh", "1b", 0.5, 0.5, 0.5]], "relaxed_in": "r²SCAN", "starting_structure": "a measured one from the Crystallography Open Database"}, "values": {"replaces": "Hf", "heat_of_solution_from_its_element_eV": -0.16, "chemical_potential_of_the_replaced_atom_for_that_heat_from_its_element_eV": -0.45, "heat_of_solution_at_saturation_eV": 0.1, "change_of_volume_Å3_per_solute_atom": -4.6, "solute_moment_μB": 4.2}, "ground_state": {"method": "r²SCAN", "program": "dft", "energy_above_hull_meV_per_atom": 71, "magnetic_order": "none"}, "notes_on_the_results": {"notes": ["Its heat of solution on Hf is −0.16 eV, counted from antiferromagnetic δ-Mn (space group Im-3m, lower in r²SCAN than its usual form), so dissolving it gives off heat. That is for the growth of the host that favours the solute most, with a chemical potential, counted from the element at 0 K, of −0.45 eV for Hf, in equilibrium with solid Hf₃Rh₄ from Alexandria. The heat would be −0.07 eV on Rh, in the growth that favours each. So those differences needn't be site preferences. The Mn prefers the site of Hf to that of Rh by 0.31 eV where the host is grown poorest in Hf, and the site of Rh to that of Hf by 0.13 eV where it is poorest in Rh. At saturation the heat on Hf is 0.10 eV, with chemical potentials, counted from the elements at 0 K, of −0.13 eV for Mn and −0.32 eV for Hf, in equilibrium with solid HfMnRh₂ from the Materials Project. The higher the heat at saturation, the less dissolves.", "With the Mn on Hf, relaxing moves the nearest atoms: 8 Rh by 0.07 Å outwards; 6 Hf by 0.08 Å inwards. The Mn stays on the site, and as nearest neighbours has 8 Rh at 2.88 Å and 6 Hf at 3.17 Å. By the cell's stress and the host's bulk modulus, each atom of Mn would shrink the crystal by 4.6 Å³, or 27% of a mean atom's volume. The Mn has a moment of 4.25 μB. A real solute's may fluctuate or be screened, which this calculation can't show, and its size and heat depend on it. The cell has a net moment of 4.83 μB, along the solute's.", "On Rh the Mn would change the volume by −3.5 Å³, has next to no moment, and has 8 Hf at 2.79 Å and 6 Rh at 3.27 Å.", "No site between the atoms was calculated. Each cell was relaxed again after the Mn had been pushed 0.3 Å off its place, so that no symmetry could hold it. That gained no more than 0.02 eV. A lower form may still have been missed. Zero-point motion and the entropy of vibrations are left out.", "The remaining notes are on the crystal's structure and ground state.", "The crystal lies 71 meV per atom above another structure of this formula, one built by analogy with a form of ZrRh, in space group Cmcm."]}, "run_times": {"this_property": ["Choice of a supercell: 3 s on 16 vCPUs (AMD EPYC).", "r²SCAN single point, 3 runs (2 atoms, 6,912 k-points): 4 to 8 s each on 4 vCPUs (AMD EPYC), summing to 16 s.", "r²SCAN single point, 5 runs (54 atoms, spin-polarised): from 50 s (3×3×3 k-mesh) to 4.2 min (256 k-points) on 16 vCPUs, summing to 9.9 min.", "r²SCAN relaxation in a fixed cell, 9 runs (54 atoms, 3×3×3 k-mesh): from 14 s (3 steps) to 16 min (spin-polarised, 6 steps) on 16 vCPUs, summing to 26 min.", "Together these used 9.5 vCPU-hours.", "Its runs, timed or not, include those on the perfect crystal, but not any shared ones behind its elements' energies and its competing phases."]}}